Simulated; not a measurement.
{"fragment": "CH3", "formula": "CH3", "covered_by": "PF3*, 2 in the cell, or 1.8 a nm²", "face": "CoSi₂(111)", "about": "Part of a network of reactions for the thermal atomic layer deposition of CoSi2 on itself. The slab was cut from the crystal at rev-vdW-DF2's lattice (a = 5.349 Å), and is 10.7 Å thick, with its lowest 50% of atoms held and Si outermost. In rev-vdW-DF2 it had the lowest surface energy of 18 endings of 9 low-index faces that aren't polar, each in its smallest cell, at chemical potentials midway between those of the film's equilibria with its two neighbouring solids. In rev-vdW-DF2's tests of this slab with Cl, CO and an adatom, a finer k-mesh than the energies' moved an energy of adsorption by up to 0.02 eV (1.6%), a wider cell (where the site was the same) by 0.01 eV (1.2%), and more held layers by 0.09 eV (7.5%), where the percentages are of those energies' mean size.", "method": "Plane-wave PAW DFT in our DFT code. rev-vdW-DF2 made the structures and vibrations, from starts that learned potentials proposed, and r²SCAN+rVV10, optB88-vdW and RPBE are single points on those structures. optB88-vdW is close kin to rev-vdW-DF2, so their agreement shows little. RPBE has no dispersion, so it binds large fragments too weakly, to the slab and to each other. A star marks what is adsorbed. Energies are electronic, with no zero-point energy unless they say so. PET-MAD ran with D3 dispersion. The slab is Co36Si72, with its lowest 54 atoms held, in a cell of 1.12 nm² by 27.5 Å, with a dipole correction. Its k-mesh is 2×2 shifted for structures and 3×3 shifted for energies, which are extrapolated from a Gaussian smearing of 0.2 eV. Each energy had a search for lower electronic states. rev-vdW-DF2's also tested for a magnet, and the other methods have spin only where it found one. In a bond or a structure the slab's atoms are marked (s) and the layer's (l), and z is from the slab's highest atom under the layer alone. Atoms count as bonded within 1.22 times the sum of their covalent radii plus 0.1 Å, and hollows of different stacking aren't told apart. Wavenumbers are with the slab held still, so by the reduced mass the stretch of a bond to one of its atoms is too low, by up to about half where that atom is much the lighter. The layer is held still too, so the stretch of a heavy atom's bond to one of its light atoms can be several times too low. The layer's copies are spectators, and whatever the equation names is added to them. Every structure has that same count, which stay whole on the slab but are arranged anew, and its energy is taken against the layer alone, as its own search arranged it, which needn't be the lowest way. What is added can squeeze the spectators into the rest of a small cell, which can cost more than on a wide face at this coverage. Only a metal atom that is added, bare or in a complex, may bond to spectators, and not if one of its ligands is their like. Any other bond to one counts as another species, and so as another step. Whether such a layer would form, or last at a process's temperature, isn't tested here.", "the_layer_alone_in_rev-vdW-DF2": {"copies_by_their_bonds": {"P to 1 Co": 2}}, "known_errors": ["Against 9 binding energies of H, O and small molecules on Ru, Rh and Ir, derived from measurements, the mean absolute error was 0.33 eV (29% of the mean size) in rev-vdW-DF2, 0.49 (43%) in r²SCAN+rVV10, 0.33 (29%) in optB88-vdW and 0.29 (25%) in RPBE. In rev-vdW-DF2, all of them were too strong. RPBE's error is mostly that of NH₃ and two alkanes, which it binds too weakly or not at all. In rev-vdW-DF2, 7 differences between them of over 0.2 eV (0.61 on average) were 25% off, and 100% had the right sign. So rev-vdW-DF2 missed our pass mark (0.2 eV and 25%, with differences under 50% off and 85% right in sign). Trends between faces are barely tested. No measured case had a halogen, a precursor or a large ligand, or was on Mo or a compound.", "That check is of clean faces. Among spectators only two values were checked, water's binding among O on Ru and CO's barrier to burning among O on Rh (with 0.44 of a layer, against the measured 0.5), and the mean absolute error was 0.18 eV (20% of the mean size) in rev-vdW-DF2, 0.33 (37%) in r²SCAN+rVV10, 0.18 (21%) in optB88-vdW and 0.27 (30%) in RPBE. These are too few for a pass.", "A lower arrangement may exist. A fragment that is no step's reactant has seldom had such a start.", "Of 161 random states and tops on covered faces, a search twice as long from another seed found one lower by over 0.1 eV for 29 (18%), by 1.12 eV at most, and only a higher one for 25. It found one for 1 of the 2 that had none.", "In 14 random cases with no spin in the narrower cells, VASP's r²SCAN+rVV10 gave the saddles' heights over their two ends within 0.008 eV of this program's on average (1.0% of their mean size), and 0.04 eV at worst."], "search": "The learned potential PET-MAD relaxed 65 starts, and then 32 changes to the lowest. Another learned potential relaxed the lowest again. DFT relaxed 3 of the proposed structures.", "reaction": "CH3(g) → CH3*", "its_energy_eV": {"covered": {"rev-vdW-DF2": -2.32, "r²SCAN+rVV10": -2.25, "optB88-vdW": -2.31, "RPBE": -1.84, "range": "0.48 eV, 22% of their mean size (0.07 eV without RPBE)", "signs": "agree"}, "clean": {"rev-vdW-DF2": -2.35, "r²SCAN+rVV10": -2.34, "optB88-vdW": -2.32, "RPBE": -1.9}}, "rise_from_the_clean_face_eV": {"rev-vdW-DF2": 0.03, "r²SCAN+rVV10": 0.09, "optB88-vdW": 0.01, "RPBE": 0.06, "range": "0.08 eV, of values near zero (0.08 eV without RPBE)", "signs": "too near zero to tell"}, "in_rev-vdW-DF2": {"bonded": "C to 1 Si", "bonded_on_the_clean_face": "C to 1 Si", "bonds_to_the_slab_Å": {"C1–Si(s)": [1.9]}, "own_bonds_Å": {"C1–H2": 1.1, "C1–H3": 1.1, "C1–H4": 1.1}, "bader_charge_e": -0.59, "bader_charges_e": {"C1": -0.68, "H2": 0.02, "H3": 0.04, "H4": 0.02}, "work_function_eV": {"the_layer_alone": 5.28, "with_it": 5.16}, "to_the_nearest_spectators_Å": ["H3–F(l) 2.32", "H4–F(l) 4.39"], "structure_Å": "C1 0.00 0.00 1.99; H2 -0.89 -0.56 2.30; H3 0.00 0.99 2.47; H4 0.90 -0.55 2.30; Si(s) 0.00 0.18 0.10; F(l) 0.00 3.30 2.64; F(l) 4.49 1.95 2.59"}, "run_times": ["a search for a fragment's layers with the learned potential PET-MAD (144 atoms): 6,274 s on 16 vCPUs (AMD EPYC).", "anneals by molecular dynamics, and relaxations with a learned potential, and not DFT (116 atoms): 152 s on one shared H100.", "relaxations with a learned potential, and not DFT, 2 runs (116 to 120 atoms): 1 to 2 s each on one shared H100.", "rev-vdW-DF2 relaxation of a slab in our DFT code, 6 runs (116 to 120 atoms): 50 to 229 s each on 16 vCPUs (AMD EPYC, Intel Xeon).", "rev-vdW-DF2 single point on a slab in our DFT code, with a search for lower electronic states, 3 runs (116 to 120 atoms): 21 to 552 s each on 16 vCPUs (AMD EPYC, Intel Xeon).", "a search for a fragment's poses with the learned potential PET-MAD (112 atoms): 199 s on 16 vCPUs (AMD EPYC).", "a search for a fragment's poses among spectators with the learned potential PET-MAD (120 atoms): 401 s on 16 vCPUs (AMD EPYC).", "r²SCAN+rVV10 single point on a slab in our DFT code, with a search for lower electronic states, 2 runs (116 to 120 atoms): 152 to 209 s each on 16 vCPUs (AMD EPYC).", "optB88-vdW single point on a slab in our DFT code, with a search for lower electronic states, 2 runs (116 to 120 atoms): 62 to 100 s each on 16 vCPUs (AMD EPYC).", "RPBE single point on a slab in our DFT code, with a search for lower electronic states, 2 runs (116 to 120 atoms): 58 to 101 s each on 16 vCPUs (AMD EPYC, Intel Xeon).", "rev-vdW-DF2 force constants of an adsorbate by finite differences in our DFT code (120 atoms): 599 s on 16 vCPUs (Intel Xeon)."]}